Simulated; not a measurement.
{"material": "amorphous Zr₅₃Si₄₇ oxide", "nominal_atomic_percent": {"O": 66.67, "Si": 15.67, "Zr": 17.67}, "how_its_cells_were_made": "The learned potential PET-MAD-S 1.6 cooled 6 melts of about 102 atoms (starting temperature 4000 to 4300 K) at 88 to 95 K/ps, with its pressure corrected to DFT's, to 45% of their starting temperature, and then to 300 K in a few ps. VASP, in r²SCAN+rVV10 without spin, then relaxed each glass's atoms and volume at 0 K. Springs kept the hot anions from pairing. So fast a quench leaves more disorder than a real glass has, and the composition may really crystallise or unmix.", "cell": "Number 4 of 6. One cell's values scatter about the glass's.", "atoms_in_the_cell": {"O": 68, "Si": 16, "Zr": 18}, "structure": {"method": "A learned potential's quench, last relaxed in r²SCAN+rVV10 by our DFT code.", "cubic_cell_side_angstrom": 11.181, "positions_angstrom": {"O": [[4.09, 9.28, 1.97], [8.51, 7.07, 4.36], [7.05, 0.01, 5.02], [6.19, 3.46, 3.72], [4.21, 0.82, 5.55], [9.45, 7.11, 6.76], [1.15, 4.67, 5.19], [0.79, 2.25, 2.82], [9.32, 3.24, 1.98], [5.71, 6.14, 1.23], [5.34, 10.37, 7.09], [0.98, 1.21, 6.76], [5.29, 4.97, 9.89], [10.12, 7.7, 9.17], [6.38, 2.41, 6.07], [2.87, 4.06, 11.06], [0.18, 7.0, 4.66], [7.54, 5.03, 2.5], [3.15, 5.28, 7.56], [5.07, 5.62, 3.62], [2.91, 6.86, 1.91], [7.89, 8.75, 8.19], [4.9, 7.98, 10.3], [0.17, 4.94, 1.45], [9.24, 0.68, 1.12], [7.21, 0.68, 8.11], [7.49, 4.87, 5.67], [9.98, 7.16, 2.29], [7.27, 2.33, 0.56], [4.85, 0.52, 2.83], [2.52, 9.17, 9.46], [3.35, 0.79, 7.9], [3.94, 7.76, 7.9], [4.57, 9.66, 4.51], [9.93, 5.04, 3.72], [2.68, 6.86, 5.61], [10.26, 2.36, 8.28], [2.78, 6.48, 9.98], [10.29, 9.43, 0.75], [0.22, 9.05, 7.38], [7.98, 5.07, 11.0], [0.64, 6.46, 7.25], [4.38, 3.2, 7.31], [2.76, 9.84, 6.36], [2.46, 10.76, 3.53], [0.33, 1.93, 0.13], [0.55, 7.34, 0.39], [7.89, 1.59, 3.16], [5.01, 2.4, 9.63], [0.76, 8.85, 2.68], [6.54, 8.24, 3.04], [5.01, 3.7, 1.5], [3.65, 3.24, 4.88], [2.87, 1.91, 1.28], [1.8, 2.96, 8.36], [1.0, 11.16, 1.48], [0.68, 0.46, 9.19], [8.76, 9.59, 3.89], [11.04, 11.08, 3.9], [7.56, 3.24, 8.52], [5.23, 6.18, 6.26], [7.02, 8.5, 5.68], [9.15, 0.07, 6.48], [9.36, 10.27, 9.67], [8.0, 8.03, 10.71], [7.04, 6.29, 8.55], [2.56, 4.33, 2.33], [9.22, 2.43, 5.3]], "Si": [[9.99, 6.69, 3.89], [3.99, 10.37, 3.12], [4.19, 10.37, 5.93], [3.42, 3.42, 1.28], [5.87, 4.84, 2.41], [3.5, 7.87, 9.48], [1.18, 6.21, 5.74], [10.71, 7.61, 7.65], [7.64, 8.47, 4.14], [0.6, 1.83, 8.26], [0.99, 10.42, 2.98], [3.75, 6.58, 6.83], [11.02, 8.24, 1.48], [8.4, 1.92, 1.61], [1.26, 1.61, 1.38], [8.87, 8.72, 9.53]], "Zr": [[4.74, 7.46, 2.46], [6.68, 3.48, 10.21], [6.48, 6.75, 10.41], [0.8, 4.12, 3.24], [7.51, 6.72, 6.75], [8.24, 3.78, 4.19], [10.56, 11.17, 11.0], [8.57, 2.05, 7.27], [2.75, 2.2, 6.41], [1.72, 10.25, 7.98], [5.24, 4.23, 5.5], [5.91, 1.38, 4.23], [9.18, 0.28, 4.47], [7.41, 10.21, 6.92], [3.61, 4.13, 9.12], [5.28, 1.39, 7.87], [9.24, 5.15, 1.31], [1.92, 5.94, 0.6]]}}, "density": {"method": "The volume that VASP's r²SCAN+rVV10 gave after the learned potential's quench.", "known_error": "It was 4% from the measured density (root mean square) in 45 oxide glasses and dense films.", "g_per_cm3": 3.78}, "thermal_conductivity": {"method": "Calculated by the harmonic theory of Allen and Feldman, in r²SCAN+rVV10 without spin, by our plane-wave PAW DFT code. That relaxed the cell's atoms again at its volume, to 0.003 eV/Å, and found its force constants by perturbation theory, at 500 eV and Γ. They were interpolated to 4×4×4 wavevectors, with the long-ranged forces of the Born charges. A mode's diffusivity sums its couplings to the others by the heat flux, and we gave that sum's delta function a Gaussian's standard deviation of 1.3 meV, which is four spacings of the lower half of the modes. The modes have Bose–Einstein statistics, and the structure is frozen at every temperature. Anharmonicity, the long free paths of sound waves, any electrons' heat and a film's interfaces are left out.", "known_error": "It usually reads low, and it failed its check on films. For about 55 bulk oxide glasses at room temperature, it gave a median 0.8 of the measured value, and 0.65 to 1.1 for eight in ten. About a quarter of those were measured as diffusivities, which we multiplied by our own heat capacities. For 19 oxide and nitride films the median was 0.8 too, but that range was 0.5 to 1.6, and it predicted the changes between one laboratory's films no better than assuming none. In–Zn and In–Ga–Zn oxides read 0.45 to 0.75, and no oxide of Hf or Zr could be checked. Other temperatures are nearly unchecked, and the cold values can be much lower still, as Si₃N₄'s was at 100 K.", "at_300_k_w_per_m_k": 0.711, "along_x_y_and_z_at_300_k_w_per_m_k": [0.791, 0.716, 0.626], "by_temperature_w_per_m_k": {"100 K": 0.368, "150 K": 0.498, "200 K": 0.591, "250 K": 0.66, "300 K": 0.711, "400 K": 0.78, "500 K": 0.821, "600 K": 0.848}}, "dielectric_response": {"method": "Perturbation theory in r²SCAN+rVV10 by our DFT code, on a shifted 2×2×2 mesh, with the ions' part from the harmonic modes at Γ. One soft mode can dominate that part in a cell.", "known_error": "These weren't themselves checked against measurements. In 356 oxide cells both constants were a median 2% above those of a method in VASP, whose static constant erred by about 25% against measured oxides. That one was 1.6 to 1.8 times too high for five of nine films with much La or Zr, and only 0.4 to 0.6 of the four highest measured constants, those of Nb₂O₅, SrTa₂O₆, LaLuO₃ and a bismuth borate.", "electronic_dielectric_constant": 3.26, "static_dielectric_constant": 12.6, "mean_born_charges_e": {"O": -2.06, "Si": 3.5, "Zr": 4.66}}, "run_times": ["r²SCAN+rVV10 relaxation, perturbation theory with a field and Allen–Feldman sums in our DFT code (102 atoms): 432 s on 16 vCPUs (AMD EPYC)."]}